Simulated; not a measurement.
{"formula": "KSrI2Br", "space_group": "Cmcm", "property": "band gap", "method": {"name": "HSE06, without phonons or spin–orbit coupling, but for the values that name the coupling", "program": "dft"}, "notes": ["The change that spin–orbit coupling makes to the gap is from HSE06 made self-consistent with it.", "Coordinates of k are in the reciprocal axes of the conventional cell."], "values": {"band_gap_eV": 4.77, "gap_type": "indirect", "valence_top_at": "Γ", "conduction_bottom_at": "zone-boundary point k = (0, 1, 0)", "least_direct_gap_eV": 4.91, "least_direct_gap_at": "Γ", "band_gap_with_spin_orbit_eV": 4.55, "least_direct_gap_with_spin_orbit_eV": 4.68}, "structure": {"cell": {"a": 4.693, "b": 15.184, "c": 11.134}, "sites": [["K", "4c", 0, 0.269, 0.25], ["Sr", "4a", 0, 0, 0], ["I", "8f", 0, 0.357, 0.562], ["Br", "4c", 0, 0.9215, 0.25]], "relaxed_in": "r²SCAN+rVV10", "starting_structure": "a calculated one from the Alexandria database"}, "ground_state": {"method": "r²SCAN+rVV10", "program": "dft", "energy_above_hull_meV_per_atom": 17, "band_gap_eV": 4.17, "band_gap_with_spin_orbit_eV": 3.97, "magnetic_order": "none"}, "notes_on_the_results": {"on_the_method": {"known_error": "In our tests on ten ionic halides to which it gave 4 to 6 eV, HSE06 was 1.1 to 2.6 eV narrower than the measured band gap."}}, "run_times": {"this_property": ["HSE06 single point with band energies (10 atoms, 20 k-points, bands at 4 k-points): 15 s on 16 vCPUs (Intel Xeon).", "HSE06 single point (10 atoms, 12 k-points): 8 s on 16 vCPUs (Intel Xeon).", "HSE06+SOC single point (10 atoms, 12 k-points): 24 s on 16 vCPUs (AMD EPYC).", "Together these used 13 vCPU-minutes."]}}